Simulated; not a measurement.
{"formula": "YAg3Sc2Te6", "space_group": "C2/m", "property": "electric field gradients and quadrupole couplings", "method": {"name": "r²SCAN+rVV10", "program": "dft", "known_error": "In our tests on 74 crystals, 83 quadrupole couplings of various elements lay typically 10% from the measured ones, and within 25% four times in five, though small ones can be far off."}, "notes": ["The gradients are for atoms at rest. Vzz is the tensor's principal value of largest size. A coupling is the size of eQVzz/h, for the isotope's tabulated quadrupole moment Q (Stone, IAEA, INDC(NDS)-0833, 2021). A site's number counts its element's sites in the structure's order.", "Spin–orbit coupling is left out, which can move the gradients at and beside Te. In our tests it moved some heavy elements' by next to nothing, and Bi's in Bi₂Se₃ by over half.", "The remaining notes are on the crystal's structure and ground state.", "r²SCAN+rVV10 puts Cu's and Ag's filled d levels too high, so such a compound's gap is typically 0.6 to 1.1 eV too narrow, and can close.", "With spin–orbit coupling a gap in r²SCAN+rVV10 is usually too narrow, so it needn't be nearer the real one than the gap without."], "structure": {"cell": {"a": 7.364, "b": 12.762, "c": 7.355, "beta": 109.26}, "sites": [["Ag", "2a", 0, 0, 0], ["Ag", "4g", 0, 0.3398, 0], ["Y", "2d", 0, 0.5, 0.5], ["Sc", "4h", 0, 0.1679, 0.5], ["Te", "4i", 0.2351, 0, 0.7462], ["Te", "8j", 0.246, 0.1729, 0.2541]], "relaxed_in": "r²SCAN+rVV10", "starting_structure": "a calculated one from the Alexandria database"}, "values": {"sites": {"Ag1": {"Vzz_1e21_V_per_m2": -3.17, "asymmetry": 0.04}, "Ag2": {"Vzz_1e21_V_per_m2": 1.08, "asymmetry": 0.33}, "Y": {"Vzz_1e21_V_per_m2": 0.77, "asymmetry": 0.36}, "Sc": {"Vzz_1e21_V_per_m2": -0.35, "asymmetry": 0.25, "Vzz_axis": "at 58° to its shortest bond (to Te)", "isotope": "45Sc", "quadrupole_coupling_size_MHz": 1.84, "highest_NQR_line_MHz": 0.392}, "Te1": {"Vzz_1e21_V_per_m2": -2.44, "asymmetry": 0.74}, "Te2": {"Vzz_1e21_V_per_m2": -2.43, "asymmetry": 0.36}}}, "ground_state": {"method": "r²SCAN+rVV10", "program": "dft", "energy_above_hull_meV_per_atom": 65, "magnetic_order": "none"}, "run_times": {"this_property": ["r²SCAN+rVV10 single point with electric field gradients (12 atoms, 5×5×5 k-mesh): 11 s on 16 vCPUs (AMD EPYC)."]}}